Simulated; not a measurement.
{"series": "The ions of W(O)X2, in the gas", "what_changes": "the ligand X", "about": "These values are gathered from the members' own records, and the series may have further members that aren't given here. A pair of members is compared in the methods that have both. The methods disagree on it if two put it in opposite orders, each by more than any stated margin, and it's otherwise too close to tell if one is within that margin. Signs are counted likewise. A percentage is null where the mean size is within the margin. Agreement between methods doesn't show that they're right.", "quantities": [{"quantity": "the vertical ionisation energy, in eV", "methods_and_checks": ["Single points in PySCF, in a triple-zeta basis with diffuse functions (quadruple zeta for CCSD(T)), on ωB97X-D3(BJ) structures, with a shared spin–orbit shift and, unless the value is vertical, zero-point energy. A member may never have been made. The check that follows covers only the members that are marked as within it. On 24 measured vertical ionisation energies of transition metals' compounds (d⁰ and d¹⁰ halides and oxides, metallocenes and two carbonyls), ωB97M-V is off by a mean of 0.22 eV (2.3%), which passes the limit of 5% that was set beforehand, as do its trends."], "members": [{"member": "W(O)H2 (X = H)", "ωB97M-V": 9.56, "PBE0-D3(BJ)": 9.6, "r²SCAN-D4": 9.55, "B2GP-PLYP-D3(BJ)": 9.43, "CCSD(T)": 9.48}, {"member": "W(O)Me2 (X = Me)", "note": "The singlet of W(O)Me2 lies too close to its triplet to be sure of its spin.", "ωB97M-V": 8.4, "PBE0-D3(BJ)": 8.36, "r²SCAN-D4": 8.22, "B2GP-PLYP-D3(BJ)": 8.25, "CCSD(T)": 8.36}, {"member": "WOF2 (X = F)", "ωB97M-V": 9.46, "PBE0-D3(BJ)": 9.28, "r²SCAN-D4": 9.12, "B2GP-PLYP-D3(BJ)": 9.3, "CCSD(T)": 9.35}, {"member": "WOCl2 (X = Cl)", "note": "The singlet of WOCl2 lies too close to its triplet to be sure of its spin.", "ωB97M-V": 9.09, "PBE0-D3(BJ)": 9.02, "r²SCAN-D4": 8.81, "B2GP-PLYP-D3(BJ)": 8.82, "CCSD(T)": 8.91}, {"member": "WOBr2 (X = Br)", "note": "The singlet of WOBr2 lies too close to its triplet to be sure of its spin.", "ωB97M-V": 8.87, "PBE0-D3(BJ)": 8.73, "r²SCAN-D4": 8.52, "B2GP-PLYP-D3(BJ)": 8.51, "CCSD(T)": 8.62}, {"member": "WOI2 (X = I)", "note": "ωB97M-V is 0.37 eV from CCSD(T) for this value, so the main value is unsure.", "ωB97M-V": 8.5, "PBE0-D3(BJ)": 8.28, "r²SCAN-D4": 8.08, "B2GP-PLYP-D3(BJ)": 8.03, "CCSD(T)": 8.13}, {"member": "WO(NH2)2 (X = NH2, amido)", "ωB97M-V": 7.23, "PBE0-D3(BJ)": 7.02, "r²SCAN-D4": 6.88, "B2GP-PLYP-D3(BJ)": 7.05, "CCSD(T)": 7.12}, {"member": "WO(NMe2)2 (X = NMe2, dimethylamido)", "ωB97M-V": 6.51, "PBE0-D3(BJ)": 6.27, "r²SCAN-D4": 6.15, "B2GP-PLYP-D3(BJ)": 6.32}, {"member": "WO(OH)2 (X = OH, hydroxo)", "ωB97M-V": 8.13, "PBE0-D3(BJ)": 7.94, "r²SCAN-D4": 7.79, "B2GP-PLYP-D3(BJ)": 7.95, "CCSD(T)": 8.03}, {"member": "WO(OMe)2 (X = OMe, methoxo)", "ωB97M-V": 7.52, "PBE0-D3(BJ)": 7.28, "r²SCAN-D4": 7.13, "B2GP-PLYP-D3(BJ)": 7.29, "CCSD(T)": 7.4}], "agreement": {"margin": 0.05, "all methods": {"on_each_member's_sign": {"agree": 10, "disagree": 0}, "on_each_pair's_order": {"agree": 44, "disagree": 1}}, "PBE0-D3(BJ) against ωB97M-V": {"on_each_member's_sign": {"agree": 10, "disagree": 0}, "on_each_pair's_order": {"agree": 44, "disagree": 1}, "mean_difference": -0.149, "mean_absolute_difference_as_percent_of_the_mean_size": 1.9, "mean_absolute_difference_in_changes_between_members_as_percent_of_their_mean_size": 9.2}, "r²SCAN-D4 against ωB97M-V": {"on_each_member's_sign": {"agree": 10, "disagree": 0}, "on_each_pair's_order": {"agree": 44, "disagree": 1}, "mean_difference": -0.302, "mean_absolute_difference_as_percent_of_the_mean_size": 3.6, "mean_absolute_difference_in_changes_between_members_as_percent_of_their_mean_size": 10.5}, "B2GP-PLYP-D3(BJ) against ωB97M-V": {"on_each_member's_sign": {"agree": 10, "disagree": 0}, "on_each_pair's_order": {"agree": 44, "disagree": 1}, "mean_difference": -0.232, "mean_absolute_difference_as_percent_of_the_mean_size": 2.8, "mean_absolute_difference_in_changes_between_members_as_percent_of_their_mean_size": 9.8}, "CCSD(T) against ωB97M-V": {"on_each_member's_sign": {"agree": 9, "disagree": 0}, "on_each_pair's_order": {"agree": 35, "disagree": 1}, "mean_difference": -0.151, "mean_absolute_difference_as_percent_of_the_mean_size": 1.8, "mean_absolute_difference_in_changes_between_members_as_percent_of_their_mean_size": 11.4}}}, {"quantity": "the adiabatic ionisation energy, in eV", "methods_and_checks": ["Single points in PySCF, in a triple-zeta basis with diffuse functions (quadruple zeta for CCSD(T)), on ωB97X-D3(BJ) structures, with a shared spin–orbit shift and, unless the value is vertical, zero-point energy. A member may never have been made. Each ion has the lowest form that any start reached. Other isomers weren't searched for, and may lie lower. The check that follows covers only the members that are marked as within it. On 23 measured adiabatic ionisation energies of transition metals' compounds (small oxides, carbonyls, Cp compounds and three monofluorides), ωB97M-V is off by a mean of 0.22 eV (2.9%), which passes the limit of 5% that was set beforehand, as do its trends."], "members": [{"member": "W(O)H2 (X = H)", "ωB97M-V": 8.44, "PBE0-D3(BJ)": 8.4, "r²SCAN-D4": 8.34, "B2GP-PLYP-D3(BJ)": 8.23, "CCSD(T)": 8.3}, {"member": "W(O)Me2 (X = Me)", "note": "The singlet of W(O)Me2 lies too close to its triplet to be sure of its spin.", "ωB97M-V": 7.4, "PBE0-D3(BJ)": 7.31, "r²SCAN-D4": 7.17, "B2GP-PLYP-D3(BJ)": 7.18, "CCSD(T)": 7.35}, {"member": "WOF2 (X = F)", "ωB97M-V": 9.32, "PBE0-D3(BJ)": 9.12, "r²SCAN-D4": 8.98, "B2GP-PLYP-D3(BJ)": 9.18, "CCSD(T)": 9.27}, {"member": "WOCl2 (X = Cl)", "note": "The singlet of WOCl2 lies too close to its triplet to be sure of its spin.", "ωB97M-V": 8.79, "PBE0-D3(BJ)": 8.71, "r²SCAN-D4": 8.54, "B2GP-PLYP-D3(BJ)": 8.56, "CCSD(T)": 8.69}, {"member": "WOBr2 (X = Br)", "note": "The singlet of WOBr2 lies too close to its triplet to be sure of its spin.", "ωB97M-V": 8.62, "PBE0-D3(BJ)": 8.49, "r²SCAN-D4": 8.32, "B2GP-PLYP-D3(BJ)": 8.31, "CCSD(T)": 8.48}, {"member": "WOI2 (X = I)", "ωB97M-V": 8.4, "PBE0-D3(BJ)": 8.21, "r²SCAN-D4": 8.04, "B2GP-PLYP-D3(BJ)": 7.97, "CCSD(T)": 8.14}, {"member": "WO(NH2)2 (X = NH2, amido)", "ωB97M-V": 7.17, "PBE0-D3(BJ)": 6.97, "r²SCAN-D4": 6.85, "B2GP-PLYP-D3(BJ)": 7.04, "CCSD(T)": 7.12}, {"member": "WO(NMe2)2 (X = NMe2, dimethylamido)", "ωB97M-V": 6.45, "PBE0-D3(BJ)": 6.23, "r²SCAN-D4": 6.12, "B2GP-PLYP-D3(BJ)": 6.29}, {"member": "WO(OH)2 (X = OH, hydroxo)", "ωB97M-V": 7.95, "PBE0-D3(BJ)": 7.76, "r²SCAN-D4": 7.64, "B2GP-PLYP-D3(BJ)": 7.8, "CCSD(T)": 7.92}, {"member": "WO(OMe)2 (X = OMe, methoxo)", "ωB97M-V": 7.33, "PBE0-D3(BJ)": 7.12, "r²SCAN-D4": 6.99, "B2GP-PLYP-D3(BJ)": 7.14, "CCSD(T)": 7.27}], "agreement": {"margin": 0.05, "all methods": {"on_each_member's_sign": {"agree": 10, "disagree": 0}, "on_each_pair's_order": {"agree": 42, "disagree": 0, "too_close_to_tell": 3}}, "PBE0-D3(BJ) against ωB97M-V": {"on_each_member's_sign": {"agree": 10, "disagree": 0}, "on_each_pair's_order": {"agree": 44, "disagree": 0, "too_close_to_tell": 1}, "mean_difference": -0.155, "mean_absolute_difference_as_percent_of_the_mean_size": 1.9, "mean_absolute_difference_in_changes_between_members_as_percent_of_their_mean_size": 7.0}, "r²SCAN-D4 against ωB97M-V": {"on_each_member's_sign": {"agree": 10, "disagree": 0}, "on_each_pair's_order": {"agree": 43, "disagree": 0, "too_close_to_tell": 2}, "mean_difference": -0.288, "mean_absolute_difference_as_percent_of_the_mean_size": 3.6, "mean_absolute_difference_in_changes_between_members_as_percent_of_their_mean_size": 7.8}, "B2GP-PLYP-D3(BJ) against ωB97M-V": {"on_each_member's_sign": {"agree": 10, "disagree": 0}, "on_each_pair's_order": {"agree": 43, "disagree": 0, "too_close_to_tell": 2}, "mean_difference": -0.217, "mean_absolute_difference_as_percent_of_the_mean_size": 2.7, "mean_absolute_difference_in_changes_between_members_as_percent_of_their_mean_size": 9.5}, "CCSD(T) against ωB97M-V": {"on_each_member's_sign": {"agree": 9, "disagree": 0}, "on_each_pair's_order": {"agree": 35, "disagree": 0, "too_close_to_tell": 1}, "mean_difference": -0.0978, "mean_absolute_difference_as_percent_of_the_mean_size": 1.2, "mean_absolute_difference_in_changes_between_members_as_percent_of_their_mean_size": 8.9}}}, {"quantity": "the adiabatic electron affinity, in eV", "methods_and_checks": ["Single points in PySCF, in a triple-zeta basis with diffuse functions (quadruple zeta for CCSD(T)), on ωB97X-D3(BJ) structures, with a shared spin–orbit shift and, unless the value is vertical, zero-point energy. A member may never have been made. Each ion has the lowest form that any start reached. Other isomers weren't searched for, and may lie lower. The check that follows covers only the members that are marked as within it. On 36 measured adiabatic electron affinities of transition metals' compounds (mostly oxides and carbonyls, with only two halides), ωB97M-V is off by a mean of 0.20 eV (9.8%), which passes the limit of 12% that was set beforehand, as do its trends."], "members": [{"member": "W(O)H2 (X = H)", "note": "The quartet of W(O)H2⁻ lies too close to its doublet to be sure of its spin.", "ωB97M-V": 1.32, "PBE0-D3(BJ)": 1.21, "r²SCAN-D4": 1.27, "B2GP-PLYP-D3(BJ)": 1.29, "CCSD(T)": 1.39}, {"member": "W(O)Me2 (X = Me)", "note": "The singlet of W(O)Me2 lies too close to its triplet to be sure of its spin.", "ωB97M-V": 1.1, "PBE0-D3(BJ)": 0.97, "r²SCAN-D4": 0.99, "B2GP-PLYP-D3(BJ)": 1.15, "CCSD(T)": 1.24}, {"member": "WOF2 (X = F)", "ωB97M-V": 1.51, "PBE0-D3(BJ)": 1.53, "r²SCAN-D4": 1.49, "B2GP-PLYP-D3(BJ)": 1.47, "CCSD(T)": 1.52}, {"member": "WOCl2 (X = Cl)", "note": "The singlet of WOCl2 lies too close to its triplet to be sure of its spin.", "ωB97M-V": 2.02, "PBE0-D3(BJ)": 1.84, "r²SCAN-D4": 1.82, "B2GP-PLYP-D3(BJ)": 1.98, "CCSD(T)": 2.05}, {"member": "WOBr2 (X = Br)", "note": "The singlet of WOBr2 lies too close to its triplet to be sure of its spin.", "ωB97M-V": 2.07, "PBE0-D3(BJ)": 1.88, "r²SCAN-D4": 1.85, "B2GP-PLYP-D3(BJ)": 2.01, "CCSD(T)": 2.09}, {"member": "WOI2 (X = I)", "ωB97M-V": 2.17, "PBE0-D3(BJ)": 1.96, "r²SCAN-D4": 1.91, "B2GP-PLYP-D3(BJ)": 2.06, "CCSD(T)": 2.16}, {"member": "WO(NH2)2 (X = NH2, amido)", "ωB97M-V": 0.52, "PBE0-D3(BJ)": 0.53, "r²SCAN-D4": 0.48, "B2GP-PLYP-D3(BJ)": 0.5, "CCSD(T)": 0.6}, {"member": "WO(NMe2)2 (X = NMe2, dimethylamido)", "ωB97M-V": 0.32, "PBE0-D3(BJ)": 0.29, "r²SCAN-D4": 0.25, "B2GP-PLYP-D3(BJ)": 0.17}, {"member": "WO(OH)2 (X = OH, hydroxo)", "ωB97M-V": 0.84, "PBE0-D3(BJ)": 0.89, "r²SCAN-D4": 0.86, "B2GP-PLYP-D3(BJ)": 0.84, "CCSD(T)": 0.91}, {"member": "WO(OMe)2 (X = OMe, methoxo)", "ωB97M-V": 0.49, "PBE0-D3(BJ)": 0.51, "r²SCAN-D4": 0.49, "B2GP-PLYP-D3(BJ)": 0.39, "CCSD(T)": 0.5}], "agreement": {"margin": 0.05, "all methods": {"on_each_member's_sign": {"agree": 10, "disagree": 0}, "on_each_pair's_order": {"agree": 42, "disagree": 0, "too_close_to_tell": 3}}, "PBE0-D3(BJ) against ωB97M-V": {"on_each_member's_sign": {"agree": 10, "disagree": 0}, "on_each_pair's_order": {"agree": 43, "disagree": 0, "too_close_to_tell": 2}, "mean_difference": -0.075, "mean_absolute_difference_as_percent_of_the_mean_size": 7.7, "mean_absolute_difference_in_changes_between_members_as_percent_of_their_mean_size": 14.2}, "r²SCAN-D4 against ωB97M-V": {"on_each_member's_sign": {"agree": 10, "disagree": 0}, "on_each_pair's_order": {"agree": 43, "disagree": 0, "too_close_to_tell": 2}, "mean_difference": -0.095, "mean_absolute_difference_as_percent_of_the_mean_size": 8.0, "mean_absolute_difference_in_changes_between_members_as_percent_of_their_mean_size": 13.9}, "B2GP-PLYP-D3(BJ) against ωB97M-V": {"on_each_member's_sign": {"agree": 10, "disagree": 0}, "on_each_pair's_order": {"agree": 42, "disagree": 0, "too_close_to_tell": 3}, "mean_difference": -0.05, "mean_absolute_difference_as_percent_of_the_mean_size": 4.9, "mean_absolute_difference_in_changes_between_members_as_percent_of_their_mean_size": 8.2}, "CCSD(T) against ωB97M-V": {"on_each_member's_sign": {"agree": 9, "disagree": 0}, "on_each_pair's_order": {"agree": 34, "disagree": 0, "too_close_to_tell": 2}, "mean_difference": 0.0467, "mean_absolute_difference_as_percent_of_the_mean_size": 3.7, "mean_absolute_difference_in_changes_between_members_as_percent_of_their_mean_size": 6.9}}}, {"quantity": "the peak of the total cross section for ionisation by electrons, in Å²", "methods_and_checks": ["The binary-encounter-Bethe (BEB) model, on PySCF's Hartree–Fock orbitals with its threshold moved to DFT's ionisation energy, or on G₀W₀'s levels from ωB97X-D3(BJ). Both have core potentials beyond Ne. On 1 measured peak cross section of a transition metal's compound, BEB on Hartree–Fock's levels is off by 0.30 Å² (2.0%), but that is too few to judge."], "members": [{"member": "W(O)H2 (X = H)", "BEB on Hartree–Fock's levels": 6.83, "BEB on G₀W₀'s levels": 7.75}, {"member": "W(O)Me2 (X = Me)", "note": "The singlet of W(O)Me2 lies too close to its triplet to be sure of its spin.", "BEB on Hartree–Fock's levels": 11.9, "BEB on G₀W₀'s levels": 13.8}, {"member": "WOF2 (X = F)", "BEB on Hartree–Fock's levels": 7.14, "BEB on G₀W₀'s levels": 8.42}, {"member": "WOCl2 (X = Cl)", "note": "The singlet of WOCl2 lies too close to its triplet to be sure of its spin.", "BEB on Hartree–Fock's levels": 11.1, "BEB on G₀W₀'s levels": 12.9}, {"member": "WOBr2 (X = Br)", "note": "The singlet of WOBr2 lies too close to its triplet to be sure of its spin.", "BEB on Hartree–Fock's levels": 12.7, "BEB on G₀W₀'s levels": 14.6}, {"member": "WOI2 (X = I)", "BEB on Hartree–Fock's levels": 15.0, "BEB on G₀W₀'s levels": 17.2}, {"member": "WO(NH2)2 (X = NH2, amido)", "BEB on Hartree–Fock's levels": 11.4, "BEB on G₀W₀'s levels": 13.2}, {"member": "WO(NMe2)2 (X = NMe2, dimethylamido)", "BEB on Hartree–Fock's levels": 21.5, "BEB on G₀W₀'s levels": 24.8}, {"member": "WO(OH)2 (X = OH, hydroxo)", "BEB on Hartree–Fock's levels": 9.29, "BEB on G₀W₀'s levels": 10.9}, {"member": "WO(OMe)2 (X = OMe, methoxo)", "BEB on Hartree–Fock's levels": 14.3, "BEB on G₀W₀'s levels": 16.6}], "agreement": {"BEB on G₀W₀'s levels against BEB on Hartree–Fock's levels": {"on_each_member's_sign": {"agree": 10, "disagree": 0}, "on_each_pair's_order": {"agree": 45, "disagree": 0}, "mean_difference": 1.9, "mean_absolute_difference_as_percent_of_the_mean_size": 15.7, "mean_absolute_difference_in_changes_between_members_as_percent_of_their_mean_size": 14.7}}}, {"quantity": "the mean static electronic polarisability, in Å³", "methods_and_checks": ["ωB97M-V without its VV10 term, in PySCF, with all electrons in x2c-TZVPPall and diffuse functions. The polarisability is the electronic part alone, from the dipole in small static fields. The check that follows covers only the members that are marked as within it. On 16 measured polarisabilities (of hydrides, halides, three metallocenes and OsO4), ωB97M-V is off by a mean of 0.31 Å³ (3.6%), which passes the limit of 6% that was set beforehand, as do its trends."], "members": [{"member": "W(O)H2 (X = H)", "ωB97M-V": 7.11}, {"member": "W(O)Me2 (X = Me)", "note": "The singlet of W(O)Me2 lies too close to its triplet to be sure of its spin.", "ωB97M-V": 10.7}, {"member": "WOF2 (X = F)", "ωB97M-V": 6.58}, {"member": "WOCl2 (X = Cl)", "note": "The singlet of WOCl2 lies too close to its triplet to be sure of its spin.", "ωB97M-V": 10.5}, {"member": "WOBr2 (X = Br)", "note": "The singlet of WOBr2 lies too close to its triplet to be sure of its spin.", "ωB97M-V": 12.8}, {"member": "WOI2 (X = I)", "ωB97M-V": 17.1}, {"member": "WO(NH2)2 (X = NH2, amido)", "ωB97M-V": 10.1}, {"member": "WO(NMe2)2 (X = NMe2, dimethylamido)", "ωB97M-V": 18.3}, {"member": "WO(OH)2 (X = OH, hydroxo)", "ωB97M-V": 8.21}, {"member": "WO(OMe)2 (X = OMe, methoxo)", "ωB97M-V": 12.5}]}]}